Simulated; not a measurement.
{"formula": "FeTiSbO6", "space_group": "P4_2nm", "property": "lattice thermal conductivity", "of": {"temperature_K": 300}, "method": {"name": "the phonons' Boltzmann equation with three-phonon, four-phonon and isotope scattering but none by spins, and wave-like tunnelling between branches, on forces from r²SCAN+U", "program": "The DFT code, phono3py 4.13 and FourPhonon 1.3, with our own scripts for the force constants", "known_error": "In our test of r²SCAN near 300 K on 44 crystals that are bonded in three dimensions, it lay typically 13% above single crystals' measured values and 50% above polycrystals', and one in ten was off by a factor of 2. None of those was a metal or a magnet, or held hydrogen."}, "notes": ["The conductivity is a mean over directions, for the perfect lattice as it is at 0 K, whether or not that survives to this temperature.", "The force constants were fitted to the forces in 40 randomly displaced supercells, with Born charges found by perturbation theory with PBEsol+U, on the crystal as relaxed in that, with a U of 3.5 eV on Fe.", "The strongest bonds set the cubic forces' share, which says little of a loosely held atom.", "The carriers' medians are weighted by the heat that each mode carries, and that of the free path needn't be the product of the other two. These medians follow whichever modes still carry the heat, so more scattering can raise them.", "Branches are counted from the lowest at each wavevector.", "The phonons' mesh has 405 wavevectors, and a listed mode's share of the heat is that of all its equivalent wavevectors together. The modes nearest Γ also stand for the longer waves that the mesh misses, so their shares, and those of the lowest frequencies, depend on the mesh.", "Tunnelling between branches is in the conductivity, and is left out of the shares of the heat and of the medians.", "The crystal is taken as perfectly ordered, and any mixing of its elements on one kind of site, as in a solid solution, would usually lower the conductivity, and greatly if their masses differ widely.", "The heat capacity and the diffusivity too are the vibrations' alone.", "Wavevectors q are in the reciprocal axes of the conventional cell.", "The values leave out spin–orbit coupling.", "The remaining notes are on the crystal's structure and ground state.", "In our tests on oxides, the gap in r²SCAN with a U missed measured ones by 0.5 eV on average, and was about as often too wide as too narrow.", "r²SCAN+U can choose the wrong magnetic order, or give one to a crystal that really has none."], "structure": {"cell": {"a": 4.633, "c": 9.134}, "sites": [["Fe", "2a", 0, 0, 0], ["Ti", "2a", 0, 0, 0.3304], ["Sb", "2a", 0, 0, 0.6666], ["O", "4c", 0.1919, 0.1919, 0.4989], ["O", "4c", 0.1963, 0.1963, 0.171], ["O", "4c", 0.1983, 0.1983, 0.8299]], "relaxed_in": "r²SCAN+U (U = 2.5 eV on Fe and 1.4 eV on Ti)", "starting_structure": "a calculated one from the Materials Project"}, "values": {"conductivity_W_per_m_K": 14, "conductivity_by_axis_W_per_m_K": {"a": 14, "b": 14, "c": 15}, "isotopically_pure_conductivity_W_per_m_K": 14, "conductivity_in_100_nm_grains_W_per_m_K": 8.5, "conductivity_by_axis_within_one_100_nm_grain_W_per_m_K": {"a": 8.6, "b": 8.6, "c": 8.3}, "frequency_below_which_heat_is_carried_in_100_nm_grains_cm-1": {"50%": 111, "90%": 283}, "percent_of_heat_by_the_lowest_three_branches_in_100_nm_grains": 57, "lattice_thermal_diffusivity_mm2_per_s": 5.0, "isochoric_heat_capacity_MJ_per_m3_K": 2.8, "heat_carriers": {"median_free_path_nm": 52, "median_speed_km_per_s": 4.1, "median_lifetime_ps": 12, "percent_of_heat_capacity_that_carries_half_the_heat": 0.86}, "frequency_below_which_heat_is_carried_cm-1": {"50%": 87, "90%": 222}, "percent_of_heat_by_frequency_cm-1": {"0 to 50": 24, "50 to 100": 36, "100 to 150": 21, "150 to 200": 8, "200 to 250": 3, "250 to 300": 3, "over 300": 5}, "percent_of_heat_by_branch": {"1": 34, "2": 20, "3": 18, "4": 4, "5": 3, "6": 2, "7 to 54": 19}, "modes_that_carry_the_most_heat": [{"branch": 1, "at": "q = (1/9, 0, 0)", "equivalent_wavevectors": 4, "frequency_cm-1": 36, "speed_km_per_s": 4.3, "lifetime_ps": 91, "percent_of_heat": 5.0}, {"branch": 3, "at": "q = (1/9, 0, 1/5)", "equivalent_wavevectors": 8, "frequency_cm-1": 87, "speed_km_per_s": 8.0, "lifetime_ps": 16, "percent_of_heat": 4.8}, {"branch": 3, "at": "q = (0, 0, 1/5)", "equivalent_wavevectors": 2, "frequency_cm-1": 65, "speed_km_per_s": 8.8, "lifetime_ps": 42, "percent_of_heat": 4.2}, {"branch": 3, "at": "q = (1/9, 0, 0)", "equivalent_wavevectors": 4, "frequency_cm-1": 56, "speed_km_per_s": 6.9, "lifetime_ps": 26, "percent_of_heat": 3.6}, {"branch": 1, "at": "q = (1/9, 0, 1/5)", "equivalent_wavevectors": 8, "frequency_cm-1": 45, "speed_km_per_s": 4.1, "lifetime_ps": 45, "percent_of_heat": 3.6}, {"branch": 1, "at": "q = (1/9, 1/9, 1/5)", "equivalent_wavevectors": 8, "frequency_cm-1": 46, "speed_km_per_s": 3.5, "lifetime_ps": 59, "percent_of_heat": 3.2}, {"branch": 2, "at": "q = (0, 0, 1/5)", "equivalent_wavevectors": 2, "frequency_cm-1": 32, "speed_km_per_s": 4.3, "lifetime_ps": 120, "percent_of_heat": 2.8}, {"branch": 1, "at": "q = (0, 0, 1/5)", "equivalent_wavevectors": 2, "frequency_cm-1": 32, "speed_km_per_s": 4.3, "lifetime_ps": 120, "percent_of_heat": 2.8}], "heat_capacity_weighted_anharmonic_linewidth_percent_of_frequency": 1.7, "cubic_forces_at_classical_thermal_displacements_percent_of_harmonic": 14, "four_phonon_percent_of_heat_carrying_phonons_scattering": 4, "tunnelling_percent_of_conductivity": 4}, "ground_state": {"method": "r²SCAN+U", "program": "dft", "energy_above_hull_meV_per_atom": 6, "magnetic_order": "antiferromagnetic"}, "notes_on_the_results": {"notes": ["The forces are those of the antiferromagnetic state that was calculated, at 0 K. Its spins then have less symmetry than the crystal, so the fit averages the force constants over their domains, and misses the harmonic forces by 1.0%. Heat that the spins carry is left out, and so is their scattering of phonons. That scattering would lower the lattice's part, above all where the spins are disordered. In our test at 300 K, MnF₂, MnO and MnTe, and NiO and Fe₂O₃ with a U, came out at 0.7 to 1.4 times their measured conductivities, but Cr₂O₃ at 3.4 times.", "The conductivity would be 4% higher without four-phonon scattering, and 1% higher in the relaxation-time approximation.", "Our own correction for the longest sound waves, which phono3py's mesh samples poorly, gives 15% of the conductivity.", "The grains' walls are taken to scatter every phonon. The conductivity in grains includes 0.60 W/(m K) of tunnelling, which was calculated again with the walls' scattering added to the modes' widths. The values by axis within one grain include tunnelling.", "Tunnelling isn't calculated again for the mean values without four-phonon scattering and with one isotope of each element, but is held at 0.59 W/(m K).", "By the fitted force constants, the lowest optical mode at Γ is 113 cm⁻¹, moving the atoms mostly perpendicular to c, with 62% of its kinetic energy on Sb and 30% on Ti; and the lowest mode of the waves that double the cell, at Z, is 73 cm⁻¹, moving the atoms mostly perpendicular to c, with 42% of its kinetic energy on Sb, 21% on O, 20% on Ti and 17% on Fe. A mode can be low because its atoms are heavy, so these shares needn't show which atom is held most loosely.", "A separate calculation of its harmonic spectrum, by frozen waves, found no imaginary mode at its own wavevectors."]}, "run_times": {"this_property": ["Drawing of randomly displaced supercells: 3 s on 4 vCPUs (AMD EPYC).", "r²SCAN+U single point, 44 runs (spin-polarised): from 25 s (180 atoms, 1 k-point) to 88 s (180 atoms, 4 k-points) on 16 vCPUs, summing to 33 min.", "PBEsol+U single point (36 atoms, 24 k-points, spin-polarised): 29 s on 4 vCPUs (AMD EPYC).", "PBEsol+U single point (36 atoms, 96 k-points, spin-polarised): 32 s on 16 vCPUs (AMD EPYC).", "PBEsol+U relaxation (36 atoms, 24 k-points, spin-polarised, 6 steps): 17 s on 16 vCPUs (AMD EPYC).", "PBEsol+U single point with band energies, 2 runs (36 atoms, 96 k-points, spin-polarised): 17 s (bands at 5 k-points) and 63 s (bands at 68 k-points) on 16 vCPUs (AMD EPYC).", "PBEsol+U DFPT permittivity and Born charges with their ground state (36 atoms, 32 k-points, further k-points of its own for the field's response, spin-polarised): 87 s on 16 vCPUs (AMD EPYC).", "phono3py and FourPhonon, phonon Boltzmann transport with three-phonon scattering and randomly sampled four-phonon processes, after a fit of force constants to given forces (18 atoms, 405 three-phonon q-points): 2.9 min on 16 vCPUs (AMD EPYC).", "Together these used 11 vCPU-hours."]}}